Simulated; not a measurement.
{"formula": "C16H13ClO2S", "space_group": "P-1", "property": "point defect", "of": {"defect": "N on O's site", "site": ["O", "2i", 0.1598, 0.3288, 0.4867]}, "method": {"name": "HSE06 supercell at one k-point, with the atoms held where r²SCAN+rVV10 left them after a search in PBEsol, and corrected for its size", "program": "VASP 6.6.1, with our DFT code for the band gap and the permittivities, and pydefect 0.10.1 for the correction"}, "notes": ["Charges from +1 to −1 were calculated, in a supercell of 132 atoms whose images lie 9.2 Å apart. There, at one mean-value k-point, away from Γ, VASP relaxed eleven defect structures with PBEsol, and then, with r²SCAN+rVV10, the best at each charge that the defect held. A relaxation stops, often at its first step in the second functional, once it is predicted to gain under 4 meV more in the first or 8 meV in the second, and that gain is counted. One that runs out of steps may have up to 50 meV left. The size correction (after Kumagai and Oba) uses a static permittivity of 2.6 to 4.7 by axis. Of two sites it is on the one that is lowest at a charge of −1, by 2.57 eV in PBEsol. Its other charges were started only there, and on another site its levels may differ.", "Only the nearest neighbours are listed, so longer bonds may be left out.", "The remaining notes are on the crystal's structure and ground state.", "In a crystal of molecules, the gap in r²SCAN+rVV10 was typically 35 to 45% narrower than by G₀W₀ in our tests."], "caution": "Some of these results are doubtful; see the notes after them.", "values": {"host_band_gap_eV": 3.48, "stable_charges": [0, -1], "transition_levels": [{"charges": "0/-1", "above_valence_band_eV": 1.46, "below_conduction_band_eV": 2.02}]}, "structure": {"cell": {"a": 8.394, "b": 7.443, "c": 10.994, "alpha": 90, "beta": 96.54, "gamma": 109.34}, "sites": [["C", "2i", -0.0142, 0.245, 0.4682], ["C", "2i", 0.0031, 0.2308, 0.2455], ["C", "2i", 0.0694, 0.8421, 0.8712], ["C", "2i", 0.0867, 0.8325, 0.6537], ["C", "2i", 0.0817, 0.7493, 0.4241], ["C", "2i", 0.0581, 0.3408, 0.6684], ["C", "2i", 0.0757, 0.3859, 0.7936], ["C", "2i", 0.2325, 0.9773, 0.8923], ["C", "2i", 0.248, 0.9718, 0.6743], ["C", "2i", 0.2031, 0.3881, 0.6072], ["C", "2i", 0.2395, 0.4768, 0.8498], ["C", "2i", 0.3101, 0.0487, 1.0197], ["C", "2i", 0.3203, 0.0416, 0.7919], ["C", "2i", 0.3195, 0.0395, 0.3364], ["C", "2i", 0.3662, 0.4789, 0.663], ["C", "2i", 0.3831, 0.5239, 0.7875], ["H", "2i", 0.0332, 0.644, 0.1562], ["H", "2i", -0.0005, 0.2113, 0.0514], ["H", "2i", 0.1266, 0.3418, 0.2593], ["H", "2i", 0.2388, 0.128, 0.0599], ["H", "2i", 0.2201, 1.0181, 0.2597], ["H", "2i", 0.3171, 0.0296, 0.5978], ["H", "2i", 0.3056, 0.1362, 0.4057], ["H", "2i", 0.4415, 0.1421, 1.0218], ["H", "2i", 0.3077, 0.9294, 0.0784], ["H", "2i", 0.4453, 0.1497, 0.8048], ["H", "2i", 0.4457, 0.0936, 0.3066], ["H", "2i", 0.4922, 0.4082, 0.1628], ["H", "2i", 0.5232, 0.4914, 0.3855], ["O", "2i", 0.1598, 0.3288, 0.4867], ["O", "2i", 0.3088, 0.6839, 0.301], ["S", "2i", 0.2987, 0.8122, 0.4026], ["Cl", "2i", 0.268, 0.5378, 1.006]], "relaxed_in": "r²SCAN+rVV10", "starting_structure": "a measured one from the Crystallography Open Database"}, "ground_state": {"method": "r²SCAN+rVV10", "program": "our DFT code", "energy_above_hull_meV_per_atom": 219, "magnetic_order": "none"}, "notes_on_the_results": {"notes": ["VASP then ran HSE06 on two of the defect's structures and on the perfect cell, with the atoms held. Those are the states that were stable in r²SCAN or might become so, and the hybrid hasn't tested any other charge. The valence-band top is the perfect cell's highest level, moved by r²SCAN's step from its k-point to the true top, and the gap of 3.5 eV is HSE06's by our DFT code.", "As the Fermi level rises through the gap, the defect's charge goes from 0 to −1. (0/−1) lies 1.46 eV above the valence-band top and 2.02 eV below the conduction-band bottom. No positive state was found to be stable in the gap.", "Counting from the valence-band top, the study from r²SCAN+rVV10's energies, in the same gap, has (0/−1) at 1.50 eV.", "At a charge of −1, it has 2 C at 1.36 Å, where O had 2 C at 1.37 Å. At a charge of 0, with one unpaired electron and 45% of the atoms' spin on two C, it has 2 C at 1.32 to 1.39 Å, where O had 2 C at 1.37 Å.", "At a charge of 0, HSE06 leaves a force of 0.8 eV/Å, net of any in the perfect cell, on an atom, so that state might gain up to some tenths of an eV by relaxing.", "HSE06 often makes so wide a gap too narrow, by a few tenths of an eV or, in the widest, by over 2 eV, so levels may lie further from one edge or both than is given, and one just inside the true gap may be missed.", "The remaining notes are on the crystal's structure and ground state.", "The crystal's relaxation moved far from the starting structure.", "Its volume ends 6% smaller and its cell's b ends 8% shorter than in the measured structure from which it began. The calculation leaves out thermal and zero-point expansion."], "on_the_method": {"known_error": "Only two deep acceptors' levels were checked, which were 0.06 and 0.13 eV deeper than measured."}}, "run_times": {"this_property": ["Our DFT code, r²SCAN single point, 2 runs (66 atoms): 13 s (18 k-points) and 26 s (60 k-points) on 16 vCPUs (Intel Xeon).", "Our DFT code, r²SCAN single point with band energies, 4 runs (66 atoms): from 11 s (40 k-points, bands at 4 k-points) to 43 s (18 k-points, bands at 96 k-points) on 16 vCPUs, summing to 91 s.", "Our DFT code, HSE06 single point with band energies (66 atoms, 18 k-points, bands at 2 k-points): 4.5 min on 32 vCPUs (Intel Xeon).", "Our DFT code, r²SCAN DFPT Γ-point phonons, permittivity and Born charges with their ground state (66 atoms, 24 k-points, further k-points of its own for the field's response): 3.0 min on 16 vCPUs (AMD EPYC).", "pydefect, finite-size charge corrections, 11 runs: 2 to 4 s each on 4 vCPUs, summing to 34 s.", "Its runs, timed or not, include those on the perfect crystal, and the semilocal search for the defect's structures."]}}